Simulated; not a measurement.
{"material": "amorphous As₂₈Ge₂₁S₃₀Te₂₁", "family": "infrared chalcogenide glasses", "design": {"base": "As", "second": "Te", "second_percent": 21, "third": "S", "third_percent": 30, "fourth": "Ge", "fourth_percent": 21}, "nominal_atomic_percent": {"As": 28.0, "Ge": 21.0, "S": 30.0, "Te": 21.0}, "method": "One cell of this glass, which learned potentials quenched from the melt and DFT then relaxed. One cell's values scatter about the glass's. The melts were cooled under a load, which was chosen to bring six trial glasses near their measured densities. So fast a quench leaves more disorder than a real glass has, and the composition may really crystallise or unmix. VASP then calculated the cells in r²SCAN+rVV10 at one k-point, without spin. A cell counts as relaxed if no force is over 0.15 eV/Å. A learned potential proposes how the ions follow a strain or a field, and directions in which it slides are pinned. That can leave one cell's modulus a fifth too high. The moduli are Voigt's averages, an upper bound. Neighbours are counted within 0.4 Å of the sum of their covalent radii but not across four-membered rings, and their means are over the atoms. The mean bond length averages each kind of bond's median. The formation energy is from the elements' crystals and molecules, whose runs had their own cutoff and k-meshes, with no correction. The electrons' responses are plain r²SCAN's. The spectrum is of independent electrons on a finer mesh, with the empty bands raised by HSE06's shift. Tauc's line is fitted where α is 100,000 to 400,000 per cm. The index is at 1550 nm, from that spectrum alone. The index leaves out the defects' absorption, below the Tauc gap or under 0.25 eV in r²SCAN. A nearly gapless cell's index can be a fifth from the others'.", "check_against_measurements": {"summary": "Against measurements on chalcogenide films and glasses, this method's mean error, and its root-mean-square error in a change, were: density 3% low and 4% (32 cases, and 1 with no value); Young's modulus 14% low and 20% (32 cases); index 7% high and 11% (18 cases); dielectric constant κ 4% high and 24% (8 cases, and 2 with no value); Tauc gap 22% low and 29% (27 cases). Over amorphous materials of all sorts, they were 1% high and 2% for 50 bond lengths, and 1% high and 13% for 53 coordination numbers. Between like materials the Tauc gap did no better than predicting no change. There were too few cases to judge dielectric constant κ. No formation energy or thermal conductivity was compared.", "properties": {"density": {"bar": "met", "least_change_taken_as_resolved": "10%"}, "Young's modulus": {"bar": "missed, with an error in a change of 20%, against a bar of 13% and 44% for predicting no change", "least_change_taken_as_resolved": "22%"}, "refractive index": {"bar": "missed, with an error in a change of 11%, against a bar of 3.5% and 22% for predicting no change", "least_change_taken_as_resolved": "13%"}, "mean bond length": {"bar": "missed, with an error in a change of 2.7% among films, against a bar of 2% and 22% for predicting no change", "least_change_taken_as_resolved": "4%"}, "mean coordination number": {"bar": "missed, with an error in a change of 13% (15% among films), against a bar of 10% and 69% for predicting no change", "least_change_taken_as_resolved": "17%"}}, "failed": {"Tauc gap, between like materials": "an error in a change of 29%, against a bar of 9% and 24% for predicting no change"}}, "atoms_in_the_cell": {"As": 28, "Ge": 21, "S": 30, "Te": 21}, "density_g_per_cm3": 4.169, "youngs_modulus_gpa": 22.64, "mean_coordination": 2.7, "mean_bond_length_angstrom": 2.429, "formation_energy_ev_per_atom": -0.062, "static_dielectric_constant": 11.358, "refractive_index": 3.02, "tauc_gap_ev": 1.095, "bulk_modulus_gpa": 14.971, "shear_modulus_gpa": 9.071, "electronic_dielectric_constant": 8.371, "hse06_gap_between_levels_at_gamma_ev": 1.159, "failures": [], "structure_from_the_learned_potential": {"cubic_cell_side_angstrom": 14.278, "positions_angstrom": {"As": [[5.925, 4.407, 4.83], [13.849, 6.634, 3.871], [8.972, 8.367, 2.249], [13.333, 10.825, 1.769], [13.596, 5.879, 12.012], [13.861, 10.449, 12.276], [2.465, 2.497, 0.595], [0.565, 2.677, 13.298], [2.577, 11.229, 0.294], [11.467, 0.603, 4.879], [10.312, 4.783, 4.26], [1.342, 4.432, 11.677], [0.246, 11.996, 14.159], [11.395, 6.759, 1.044], [1.213, 3.112, 2.683], [9.337, 1.444, 10.804], [11.727, 11.725, 8.679], [1.837, 5.796, 4.317], [8.252, 9.243, 4.466], [12.129, 0.672, 7.284], [2.554, 13.018, 2.03], [10.189, 13.524, 7.986], [1.343, 5.266, 6.708], [9.183, 6.34, 6.713], [2.793, 3.281, 6.576], [9.725, 13.207, 5.543], [11.39, 11.817, 0.54], [3.367, 4.821, 0.726]], "Ge": [[9.84, 2.433, 4.877], [13.134, 11.896, 5.264], [3.025, 0.259, 11.663], [4.09, 1.261, 3.887], [12.711, 4.478, 4.128], [7.652, 9.046, 10.159], [4.743, 7.859, 0.678], [4.103, 6.816, 11.838], [6.859, 2.237, 5.372], [5.639, 4.702, 13.962], [2.843, 8.023, 4.636], [8.831, 4.914, 10.396], [5.918, 1.04, 13.485], [5.973, 9.428, 3.506], [10.148, 9.865, 8.368], [11.552, 4.487, 11.663], [3.108, 11.446, 3.879], [1.632, 10.478, 6.879], [9.371, 10.503, 1.056], [1.358, 8.472, 10.318], [10.484, 10.125, 12.091]], "S": [[13.78, 13.47, 6.758], [4.871, 7.503, 3.86], [10.086, 8.667, 10.369], [13.912, 9.927, 6.008], [6.624, 6.407, 0.653], [2.36, 5.879, 13.235], [5.197, 11.182, 4.603], [5.26, 0.716, 5.715], [7.642, 7.257, 5.356], [8.117, 1.751, 3.561], [11.114, 8.016, 2.888], [6.896, 2.928, 0.057], [4.884, 8.639, 12.665], [0.867, 0.801, 12.074], [1.258, 8.936, 12.522], [7.702, 3.009, 10.663], [5.963, 9.801, 1.321], [2.033, 9.592, 3.246], [12.181, 9.2, 13.244], [8.599, 10.043, 13.237], [4.483, 3.444, 3.386], [7.985, 10.234, 8.134], [4.285, 2.007, 12.186], [2.323, 12.319, 5.81], [10.847, 4.489, 9.489], [10.967, 11.354, 5.111], [13.861, 12.51, 3.207], [3.09, 7.049, 9.895], [5.457, 5.086, 11.699], [3.021, 8.756, 6.744]], "Te": [[13.509, 7.084, 9.691], [9.569, 5.912, 12.666], [8.638, 2.464, 7.215], [3.104, 14.23, 9.065], [10.404, 13.88, 1.832], [8.024, 12.456, 2.07], [9.913, 4.61, 1.685], [13.368, 3.857, 6.538], [11.209, 2.1, 12.623], [7.479, 6.575, 8.887], [4.785, 4.86, 7.175], [1.691, 10.934, 9.411], [3.926, 12.261, 12.575], [7.897, 14.018, 12.145], [1.535, 1.065, 4.299], [4.926, 14.122, 1.817], [12.975, 2.769, 2.165], [1.747, 2.328, 8.786], [11.194, 12.437, 11.161], [11.145, 8.04, 6.797], [14.012, 6.563, 1.274]]}}, "structure_relaxed_by_dft": {"cubic_cell_side_angstrom": 14.25, "positions_angstrom": {"As": [[5.858, 4.371, 5.402], [13.757, 6.709, 3.82], [8.93, 8.38, 2.173], [13.293, 10.834, 1.826], [13.699, 5.717, 11.927], [13.933, 10.447, 12.314], [2.521, 2.37, 0.526], [0.564, 2.789, 13.299], [2.697, 11.269, 0.346], [11.431, 0.599, 4.76], [10.287, 4.755, 4.136], [1.547, 4.328, 11.579], [0.316, 11.97, 14.227], [11.397, 6.726, 0.931], [1.329, 3.05, 2.681], [9.347, 1.405, 10.688], [11.722, 11.65, 8.495], [1.775, 5.839, 4.272], [8.327, 9.213, 4.448], [12.02, 0.716, 7.226], [2.635, 13.136, 2.064], [10.125, 13.459, 7.851], [1.31, 5.423, 6.713], [9.357, 6.281, 6.608], [2.585, 3.288, 6.77], [9.701, 13.159, 5.37], [11.369, 11.85, 0.536], [3.475, 4.671, 0.711]], "Ge": [[9.782, 2.421, 4.781], [13.137, 11.967, 5.185], [2.838, 0.348, 11.65], [4.044, 1.299, 4.305], [12.708, 4.489, 4.042], [7.604, 8.953, 10.045], [4.774, 7.736, 0.775], [4.143, 6.802, 11.868], [6.825, 2.162, 5.642], [5.731, 4.587, 13.888], [2.834, 8.055, 4.614], [8.85, 4.827, 10.28], [5.8, 0.884, 13.357], [5.995, 9.392, 3.605], [10.096, 9.841, 8.26], [11.607, 4.386, 11.585], [3.153, 11.507, 3.88], [1.615, 10.506, 6.844], [9.344, 10.518, 0.975], [1.385, 8.47, 10.308], [10.522, 10.056, 11.946]], "S": [[13.711, 13.513, 6.738], [4.911, 7.461, 4.033], [10.063, 8.603, 10.23], [13.923, 9.958, 5.857], [6.666, 6.278, 0.703], [2.433, 5.804, 13.255], [5.225, 11.182, 4.661], [5.228, 0.671, 6.112], [7.81, 7.134, 5.195], [7.903, 1.775, 3.681], [11.104, 8.011, 2.755], [6.963, 2.798, 14.137], [4.894, 8.609, 12.772], [0.695, 0.799, 12.251], [1.32, 8.899, 12.523], [7.678, 2.951, 10.587], [5.987, 9.688, 1.411], [2.106, 9.643, 3.19], [12.197, 9.206, 13.195], [8.649, 9.918, 13.11], [4.339, 3.563, 3.971], [7.927, 10.205, 8.066], [4.204, 2.044, 11.977], [2.338, 12.367, 5.825], [10.887, 4.35, 9.418], [10.996, 11.338, 4.976], [13.853, 12.607, 3.137], [3.166, 7.099, 9.897], [5.556, 5.118, 11.64], [3.006, 8.785, 6.734]], "Te": [[13.506, 7.048, 9.679], [9.62, 5.917, 12.502], [8.815, 2.478, 7.24], [2.652, 0.013, 9.051], [10.269, 13.897, 1.81], [7.862, 12.452, 1.823], [9.969, 4.54, 1.547], [13.177, 4.273, 6.57], [11.129, 2.077, 12.651], [7.562, 6.465, 8.667], [4.683, 4.492, 7.773], [1.512, 10.957, 9.382], [3.73, 12.254, 12.414], [7.798, 13.952, 11.844], [1.451, 1.06, 4.403], [4.905, 0.213, 2.095], [13.059, 2.745, 2.109], [1.143, 2.286, 8.747], [11.27, 12.346, 10.997], [11.209, 8.1, 6.671], [14.03, 6.593, 1.226]]}}, "run_times": ["melt and quench on a learned NEP in LAMMPS, and an anneal on PET-MAD-S 1.6, 6 runs (100 atoms): 1,400 to 1,686 s each on 4 vCPUs (AMD EPYC).", "r²SCAN+rVV10 relaxation in VASP, 6 runs (100 atoms): 426 to 1,260 s each on 16 vCPUs (AMD EPYC, Intel Xeon).", "r²SCAN response to a field in VASP, 3 runs (100 atoms): 1,641 to 4,831 s each on 16 vCPUs (AMD EPYC).", "r²SCAN+rVV10 force constants in VASP, 3 runs (100 atoms): 447 to 631 s each on 16 vCPUs (AMD EPYC, Intel Xeon).", "r²SCAN+rVV10 elastic constants in VASP, 6 runs (100 atoms): 766 to 1,304 s each on 16 vCPUs (AMD EPYC).", "HSE06 levels in VASP, 4 runs (100 atoms): 209 to 216 s each on 16 vCPUs (AMD EPYC).", "r²SCAN optical spectrum in VASP, 4 runs (100 atoms): 607 to 945 s each on 16 vCPUs (AMD EPYC).", "r²SCAN response to a field in VASP, with no result: 58 s on 16 vCPUs (Intel Xeon)."]}